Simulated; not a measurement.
{"film": "amorphous In–Ga oxide (In:Ga = 3:1)", "defect": "an oxygen vacancy", "series": "Oxygen vacancies in amorphous In–Ga oxide (In:Ga = 3:1), from site to site", "method": "Plane-wave PAW DFT in our DFT code, at the one k-point (¼, ¼, ¼) and at the film's own fixed lattice. r²SCAN found the structures, with the middle of a smooth cutoff at 330 eV in the searches and then at 540 eV. HSE06, DD-PBE0 and HISS are single points at those structures, at 510 eV. DD-PBE0 has 1/ε∞ = 0.255 of exact exchange, by the film's calculated ε∞, and HISS is a double range-separated hybrid. An even number of electrons was relaxed without spin, and then tested for a lower magnetic state in r²SCAN, but in the hybrids only at saddles with a narrow gap. \"HSE06, relaxed\" is no single point, but has each structure converged again in HSE06. At each charge DFT relaxed starting structures about the site, and for a full shell that stayed there a learned potential proposed more. The lowest form at the site was taken, which needn't be the lowest in the cell. Where hops were searched, it then settled, step by step, into any lower minimum that it reaches with its electrons kept, either over less than 0.2 eV or, if that minimum is no hop away, by a way no higher than its lowest hop. Values are for the settled form unless they say otherwise. A vacancy lies at that O site of the perfect film which is left over when all O are matched to those by the least movement, so it can move while trapped electrons stay on some of the same metals. An ionised one often settles at another site, and its main level then includes that move. Annealing, which wasn't done, would let an ionised one find lower sites and the glass close up further about it, and so raise its levels. A formation energy has the Fermi level at the conduction edge, counts O from ½O₂ and H from ½H₂ at rest, and has Kumagai and Oba's correction for a charge's images. A level (q/q′) is the Fermi level at which those charges tie. Levels are counted from the same method's conduction edge in the perfect cell, with its atoms at rest, so a negative one is in the gap and a positive one in the band. That edge is at Γ, from a 2×2×2 mesh. Electrons that spread over more than a quarter of the atoms are the band's, and give no value. Atoms' shares and charges, lengths and harmonic wavenumbers are r²SCAN's. A free energy adds the ideal gas and three modes for each atom that comes or goes, and no other change in the film's vibrations or edges. To see whether the glass itself had relaxed, each full shell's form was undone, with any missing O put back in the best of up to 25 holes. A form one hop away wasn't, and may include such a gain. It's the end of one of the lowest few hops, and others may end lower. In, Ga and Zn count as bonded to O within 2.65, 2.35 and 2.5 Å, and to H within 2.45, 2.2 and 2.25. A bond to O is broken or made if it passes that by 0.15 Å on both sides. Coordinates are in Å from the O, the vacant site, the H or the middle of two H.", "film's_making": "The film is modelled by 8 cubic, periodic and stoichiometric cells of 180 atoms, with no surface and no hydrogen of their own. A learned potential cooled each from a melt, at 10 K/ps from 1,900 to 700 K, at no pressure. r²SCAN relaxed the cells to zero pressure, though a cube keeps a shear stress of about 1 GPa, and aged them: it put a vacancy (neutral, and +2) or a proton at each O, or a hydride beside each metal atom, relaxed, undid that and relaxed again, and kept any form that was over 0.04 eV lower with no O–O or metal–metal bond. A wider search can still find lower ones. A sputtered or ALD film isn't made so, and its structure may differ.", "known_errors": "At 34 sites r²SCAN's search was repeated with twice the effort and another seed. Of their 60 forms, 49 kept their energy within 0.05 eV. Seven came out lower, by up to 0.4 eV (about 30% of r²SCAN's gap), and four higher, by up to 0.75. Forms in five compositions were relaxed again in cells eight times as large, in r²SCAN at the lower cutoff and with no new search. Some bare vacancies then gave their electrons to the band, and fell by 0.4 to 1.5 eV (30% of r²SCAN's gap or more), so the small cell can hold forms that a film wouldn't. They were all three neutral ones whose filled level lay within 0.3 eV of the conduction edge, three of 13 from there to 0.7, and seven of nine at +1 within 0.6, but none of 13 deeper forms. With electrons kept at the defect, 39 levels moved by 0.05 eV (root mean square; 4% of that gap), and 81 formation energies by 0.06, but 20 others, in which more than five atoms move over 0.5 Å, by 0.18 (15%). At the same structures, 16 r²SCAN levels differed in VASP by 0.04 eV, and 40 formation energies by 0.07 (root mean squares; 3 and 5% of the gap). From each method's conduction edge, 29 levels lay on average 0.57 eV higher in r²SCAN than in the RPA with G₀W₀'s edge, and 0.40 higher in HSE06 (19 and 14% of G₀W₀'s gap). DD-PBE0's and HISS's differed from the RPA's by 2 and 5% of it (root mean squares), though their gaps are 17% wider. Where the ionised vacancy barely stays at its site, how far it settles depends on the search. ", "lab_check": "We found no measured thermodynamic level or formation energy of this defect in an amorphous film, so those and their trends with composition are unchecked. In crystalline ZnO, each method makes the vacancy deep, with no stable +1 charge, as is observed. Its filled level's depth there was 32% (1.0 eV) less than its absorption peak's energy in HSE06, which misses our bar of 0.8 eV, and 9 to 11% less in DD-PBE0 and HISS. With no bar set, 53 neutral vacancies' filled levels in amorphous InGaZnO₄ were compared with the mean optical depths of states in two sorts of transistor, which were put down to vacancies only by comparison with DFT. On average HSE06's were 17 and 31% too shallow, DD-PBE0's 36 and 13% too deep, and HISS's within 15%. HSE06's gap of amorphous InGaZnO₄ is 21% under measured ones, and DD-PBE0's and HISS's are 8 to 9% over.", "cell": {"atoms": "In54 Ga18 O108", "side_Å": 13.26, "film's_density_g/cm³": 6.51}, "site": "cell 4, site 170 (In3), an O that was chosen at random, apart from its cell's others", "that_O_in_the_perfect_film": {"its_metals_(and_how_many_O_each_has)": "In at 2.06 Å (5 O), In at 2.07 Å (6 O), In at 2.10 Å (6 O)", "Bader_charge_e": -1.27, "electron's_potential_energy_over_the_mean_at_O_eV": 0.54, "atoms_within_3.5_Å_xyz": "O 0.00 0.00 0.00; In 1.39 -1.15 -1.00; In -1.02 -1.09 1.43; In -1.46 1.36 -0.65; O -2.74 0.11 0.61; O 2.62 -0.21 1.32; O 1.04 -2.77 0.23; O -2.07 -0.16 -2.15; O -0.55 0.56 2.89; O 0.04 2.56 -1.66; O 2.02 0.33 -2.37; O -0.98 2.97 0.93; O -1.96 -2.68 0.09; O 0.45 -2.07 2.72"}, "cell's_gap_eV": {"r²SCAN": 1.29, "HSE06": 2.25, "DD-PBE0": 2.99, "HISS": 3.19, "HSE06, relaxed": 2.3}, "calculated_static_permittivity_in_the_correction": 15.0, "charges": [{"charge": "+2", "starting_structures": "28", "film's_change": {"furthest_move": "O by 1.10 Å", "move_over_0.5_Å": "2 O", "bonds_broken": "3 In–O", "bonds_made": "3 In–O"}, "atoms_within_3.5_Å_xyz": "O 0.31 -1.99 0.01; In -1.05 -1.23 1.46; In -1.63 1.49 -0.66; In 1.57 -1.14 -1.27; O -2.59 0.09 0.60; O -1.78 -0.25 -1.98; O 2.45 -0.20 1.16; O -0.48 0.51 2.67; O 1.96 0.73 -1.88; O -0.08 2.55 -1.60; O -1.05 2.98 0.91", "formation_energy_eV": {"r²SCAN": 2.5, "HSE06": 2.55, "DD-PBE0": 3.21, "HISS": 3.66, "HSE06, relaxed": 2.55}, "of_which_the_images'_correction_in_r²SCAN_eV": 0.37, "a_lower_form_one_hop_away": {"hop": "the vacancy moves", "barrier_in_r²SCAN_eV": 0.53, "formation_energy_eV": {"r²SCAN": 1.82, "HSE06": 1.79, "DD-PBE0": 2.44, "HISS": 2.73, "HSE06, relaxed": 1.88}}}, {"charge": "+1", "starting_structures": "4, of which 4 gave electrons to the conduction band", "no_form": "r²SCAN found none here, and the hybrids weren't tried."}, {"charge": "0", "starting_structures": "28, of which 7 gave electrons to the conduction band", "trapped_electrons": {"of_the_highest_filled_level": "In with 4 O has 16% (and gains 0.52 e), In with 5 O has 13% (and gains 0.41 e), In with 5 O has 6% (and gains 0.18 e)", "closest_of_those_metals": "In–In at 3.04 Å, against 3.42 in the perfect film"}, "film's_change": {"furthest_move": "In by 0.44 Å", "bonds_broken": "1 In–O"}, "atoms_within_3.5_Å_xyz": "In 1.32 -0.86 -0.65; In -0.96 -1.07 1.35; In -1.50 1.40 -0.64; O 2.50 -0.15 1.18; O -2.70 0.14 0.60; O -1.98 -0.17 -2.08; O -0.50 0.59 2.86; O 1.11 -2.74 0.23; O 0.04 2.52 -1.61; O 1.94 0.35 -2.28; O -0.99 2.97 0.93; O -1.92 -2.65 0.04; O 0.47 -2.03 2.71", "trapped_electrons'_Kohn–Sham_level_eV": {"r²SCAN": -0.2, "HSE06": -0.6, "DD-PBE0": -1.25, "HISS": -0.98}, "formation_energy_eV": {"r²SCAN": 3.39, "HSE06": 3.2, "DD-PBE0": 3.24, "HISS": 3.74}}], "level_(+2/0)_from_the_conduction_edge_eV": {"r²SCAN": 0.45, "HSE06": 0.32, "DD-PBE0": 0.01, "HISS": 0.04}, "that_level_with_the_lower_forms_one_hop_away_eV": {"r²SCAN": 0.79, "HSE06": 0.71, "DD-PBE0": 0.4, "HISS": 0.5}, "stable_charge_at_the_conduction_edge,_before_any_hop": {"r²SCAN": "+2", "HSE06": "+2", "DD-PBE0": "+2", "HISS": "+2"}, "those_methods_agree_on_it": true, "notes": ["At charge 0, in r²SCAN, the highest filled level lies over the conduction edge or within 0.3 eV of it, so in a larger cell the band may take its electrons.", "At charge 0, relaxing in HSE06 led to another structure, with a move of 0.6 Å, so that has no value.", "At charge 0, r²SCAN's search found a way under 0.2 eV high on which it gives electrons to the conduction band."], "note_on_the_runs": "A run of rough relaxations has up to four, with the time of all and the steps of the longest.", "run_times": ["rough r²SCAN relaxations of a search, in our DFT code, 20 runs (179 to 180 atoms): 77 to 459 s each on 8 vCPUs (AMD EPYC, Intel Xeon).", "relaxations with a learned potential, and not DFT, 2 runs (179 atoms): 9 to 10 s each on one shared H100.", "r²SCAN relaxation and single point, in our DFT code, 2 runs (179 atoms): 218 to 286 s each on 8 vCPUs (AMD EPYC).", "single points in HSE06, DD-PBE0, HISS, with the search for lower states, in our DFT code, 3 runs (179 to 180 atoms): 37 to 47 s each on one H200.", "HSE06 relaxation and single point, in our DFT code, 3 runs (179 to 180 atoms): 21 to 24 s each on one H200.", "rough r²SCAN relaxations of a search, in our DFT code (179 atoms): 308 s on 4 vCPUs (AMD EPYC).", "the molecule O₂ in each method, in our DFT code (2 atoms): 43 s on one H200.", "r²SCAN force constants by finite differences, in our DFT code (180 atoms): 318 s on 8 vCPUs (AMD EPYC).", "rough r²SCAN relaxations of a search, in our DFT code (180 atoms): 8 s on one H200.", "r²SCAN relaxation and single point, in our DFT code (180 atoms): 12 s on one H200.", "single points in r²SCAN, HSE06, DD-PBE0, HISS, with the search for lower states, in our DFT code (180 atoms): 150 s on one H200.", "single points in HSE06, with the search for lower states, in our DFT code (180 atoms): 41 s on one H200."]}